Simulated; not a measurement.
{"formula": "CoSi2", "space_group": "Fm-3m", "property": "relaxed structure and ground state", "method": {"name": "B3LYP", "program": "dft", "in_general": "The crystal is relaxed with density functional theory in a plane-wave PAW code, using B3LYP, a hybrid functional that was fitted to molecules, with a fifth of exact exchange, with spin. DFT starts from a learned potential's guess (PET-MAD or PET-OMat) where that lies near the starting structure, and from the starting structure too where the guess goes far. A few collinear magnetic orders are tried wherever a moment survives, and the relaxation keeps the starting symmetry unless such an order lowers it. All this is at 0 K, for perfectly ordered crystals, without zero-point energy, spin–orbit coupling, a Hubbard U or long-range dispersion forces. Here r²SCAN relaxes each crystal first and searches its magnetic orders. B3LYP then relaxes it again on a coarser k-mesh, and its energy is corrected to the usual mesh by the change that r²SCAN shows between the two. In HSE06, where we tested it, that leaves an error of about 2 meV per atom in an insulator, and up to 20 in a metal. Where both functionals give a crystal no moments and a gap of over 0.15 eV, and r²SCAN shows that the coarser mesh displaces its structure, that is corrected in the same way.", "caveats": ["The hcp Co that was compared keeps the crystal's symmetry. In our tests in HSE06, a state of its d orbitals with lower symmetry lay up to 0.11 eV per atom below that, though still above fcc Co."]}, "notes": ["B3LYP began from r²SCAN's result, and ran on a coarser k-mesh. Its energy is corrected to the usual mesh by the change that r²SCAN shows between the two, which in a metal leaves it uncertain by 5 to 20 meV per atom.", "The hcp Co that was compared keeps the crystal's symmetry. In our tests in HSE06, a state of its d orbitals with lower symmetry lay up to 0.11 eV per atom below that, though still above fcc Co."], "values": {"volume_Å3_per_atom": 12.81, "density_g_per_cm3": 4.97, "formation_energy_eV_per_atom": -0.103, "band_gap_eV": 0.0, "magnetic_order": "none"}, "structure": {"cell": {"a": 5.356}, "sites": [["Co", "4a", 0, 0, 0], ["Si", "8c", 0.25, 0.25, 0.25]], "relaxed_in": "B3LYP", "starting_structure": "a measured one from the Crystallography Open Database", "before_relaxation": {"space_group": "Fm-3m", "cell": {"a": 5.365}, "sites": [["Co", "4a", 0, 0, 0], ["Si", "8c", 0.25, 0.25, 0.25]]}}, "measured": ["Measured at an unlisted temperature: a = 5.365 Å (Comptes Rendus Hebdomadaires des Seances de l'Academie des Sciences 231, 626, 1950; COD 1008148). The relaxed volume is 0.5% smaller."], "notes_on_the_results": {"notes": ["Relaxed CoSi₂: space group Fm-3m, 3 atoms in the primitive cell, 12.81 Å³ per atom, 4.97 g/cm³", "Neighbours: Co has 8 Si at 2.32 Å [cube]. Si has 4 Co at 2.32 Å and 6 Si at 2.68 Å. The shortest Co–Co distance is 3.79 Å.", "Formation energy: −0.103 eV per atom, from ferromagnetic fcc Co (space group Fm-3m; B3LYP puts this form 191 meV per atom lower than hcp Co) and Si (space group Fd-3m).", "Magnetism: no moments. No lower state with moments came from a search in r²SCAN, or from a start with high spins in B3LYP.", "r²SCAN had relaxed the crystal to 12.51 Å³ per atom.", "Band gap (B3LYP): none, so it is a metal."]}, "run_times": {"this_calculation": ["r²SCAN single point, 6 runs (3 atoms): from 1 s (8×8×8 k-mesh) to 8 s (6×6×6 k-mesh, spin-polarised) on 4 vCPUs, summing to 22 s.", "r²SCAN relaxation, 2 runs (3 atoms): 9 s (18×18×18 k-mesh, 3 steps) and 13 s (1,024 k-points, 4 steps) on 4 vCPUs.", "B3LYP single point, 3 runs (3 atoms, 8×8×8 k-mesh): from 8 s to 53 s (spin-polarised) on 16 vCPUs (AMD EPYC), summing to 76 s.", "B3LYP relaxation (3 atoms, 8×8×8 k-mesh, 4 steps): 28 s on 16 vCPUs (AMD EPYC).", "Together these used 31 vCPU-minutes."]}}